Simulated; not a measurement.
{"formula": "Ti4Ru5Ga", "space_group": "P4/mmm", "property": "plasma frequency and Fermi velocity", "method": {"name": "r²SCAN", "program": "The DFT code and BoltzTraP2 26.3.1", "known_error": "In our tests on 28 metals, its plasma frequencies missed the measured ones by 13% in the median and were mostly too high, most of all in the magnets Fe and FeSn, at 1.7 and 2.6 times the measured."}, "notes": ["BoltzTraP2 interpolated the bands from 366 irreducible k-points. The sums over the Fermi surface are at 300 K, without spin–orbit coupling. The plasma frequency is Drude's, unscreened. All electrons are taken to have one mean free path λ, which isn't calculated. Correlations that make electrons heavier are left out."], "values": {"plasma_frequency_eV": 4.09, "rms_fermi_velocity_1e5_m_per_s": 6.66, "resistivity_times_mean_free_path_1e-16_ohm_m2": 20.8, "lowest_plasma_frequency_eV": 2.92, "highest_plasma_frequency_eV": 4.57, "resistivity_times_mean_free_path_along_best_axis_1e-16_ohm_m2": 17.3, "resistivity_times_mean_free_path_along_worst_axis_1e-16_ohm_m2": 35.8}, "structure": {"cell": {"a": 3.064, "c": 15.16}, "sites": [["Ti", "2g", 0, 0, 0.1022], ["Ti", "2g", 0, 0, 0.3064], ["Ru", "1c", 0.5, 0.5, 0], ["Ru", "2h", 0.5, 0.5, 0.2009], ["Ru", "2h", 0.5, 0.5, 0.4012], ["Ga", "1b", 0, 0, 0.5]], "relaxed_in": "r²SCAN", "starting_structure": "a calculated one from the Open Quantum Materials Database"}, "ground_state": {"method": "r²SCAN", "program": "dft", "energy_above_hull_meV_per_atom": 12, "magnetic_order": "none"}, "notes_on_the_results": {"notes": ["The plasma frequency is 4.57 eV in the ab plane and 2.92 along c, with a root mean square of 4.09. On their own k-mesh, these sums have 0.21 states per eV and atom at the Fermi level.", "The resistivity times λ is 17.3 × 10⁻¹⁶ Ω m² in the ab plane and 35.8 along c, with a harmonic mean of 20.8."]}, "run_times": {"this_property": ["r²SCAN single point with band energies (10 atoms, 324 k-points, bands at 63 k-points): 15 s on 4 vCPUs (AMD EPYC).", "r²SCAN single point with band energies, 4 runs (10 atoms, 324 k-points): from 6 s (bands at 144 k-points) to 15 s (bands at 320 k-points) on 16 vCPUs (AMD EPYC), summing to 49 s.", "BoltzTraP2, band interpolation and Boltzmann transport, 3 runs (10 atoms, 8 bands): from 5 s (63 irreducible k-points) to 10 s (366 irreducible k-points) on 4 vCPUs (AMD EPYC), summing to 21 s.", "Together these used 15 vCPU-minutes."]}}